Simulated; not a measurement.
{"material": "amorphous SiO₂/largely crystalline HfO₂ with an oxide layer of 75% Ba and 25% Ag", "family": "dipole layers between amorphous silica and largely crystalline hafnia", "design": {"dopant": "Ba", "codopant": "Ag", "share": 25}, "added_cations_1e14_per_cm2": {"Ag": 1.81, "Ba": 5.44}, "method": "Learned potentials made this structure. NEP89 quenched the two films, and PET-MAD relaxed them, and then, with every mass set to 25 u, melted the middle of the stack at 5000 K, held it at 3200 K for 4.5 ps, cooled it to 1400 K in 9 ps and then to 100 K, and relaxed it. r²SCAN at 500 eV (PAW, Γ point, dipole correction) then relaxed it for up to 12 steps, towards 0.12 eV/Å. Atoms tagged 0 stayed where the potentials put them, and those tagged 2 moved as one body. The undoped stacks' and crystalline oxides' values were calculated beforehand in the DFT code, with the same PAW files. A threshold shift is the vacuum step of a blank, which is the same stack with a layer of HfO₂, less this stack's.", "check_against_measurements": "This method missed its check: for six elements, differences between mean shifts were 0.32 V off, where 0.25 was allowed and predicting no change gives 0.44. That supports a large change's direction, and not its size. The other quantities are unchecked. No measured shift was compared for Ag. No measured shift was compared for Ba.", "limits": "There is no silicon channel, gate metal or fixed charge, and the layer was put at the interface by hand. The potentials have no explicit long-range electrostatics. PET-MAD's energies favour large dipoles more than r²SCAN's do, so it probably exaggerates differences between layers. The slab's free faces can set its gap. The melt's height is fixed by an assumed volume for each oxide, which the added thickness mostly repeats.", "note": "This is one small glass. Its step scatters from glass to glass by 0.6 to 1.2 V, depending on the layer, so only the mean of many is a prediction. A state's shares are as the DFT code divides it among the atoms, and another division would give other shares.", "zero_of_the_shifts": "The blank only adds HfO₂ to HfO₂, which should shift nothing, yet its vacuum step lies 0.26 ± 0.05 V from that of the stack with no layer, for an unknown cause. So the zero of these shifts is unsure by about that much, and those from the blank were mostly more negative than the measured ones.", "threshold_shift_of_all_cells_V": {"mean": -1.365, "standard_error": 0.095, "cells": 126, "mean_from_the_stack_with_no_layer": -1.102}, "r2SCAN": {"vacuum_step_hafnia_less_silica_eV": -0.423, "slab_gap_eV": 3.179, "highest_filled_state_shares": {"Si": 0.0, "O": 0.95, "Hf": 0.05, "Ba": 0.0, "Ag": 0.0}, "lowest_empty_state_shares": {"Si": 0.02, "O": 0.37, "Hf": 0.04, "Ba": 0.16, "Ag": 0.41}, "threshold_shift_V": -1.43, "largest_force_left_eV_per_angstrom": 0.053, "dopants": {"Ag": {"effective_coordination_number": 2.07, "oxygen_bond_angstrom": 2.114, "share_of_its_oxygens_on_Si": 0.5, "share_of_its_oxygens_on_Hf": 0.5}, "Ba": {"effective_coordination_number": 5.02, "oxygen_bond_angstrom": 2.675, "share_of_its_oxygens_on_Si": 0.46, "share_of_its_oxygens_on_Hf": 0.58}}, "Si_O_Si_bridges": 44, "oxygens_on_one_Si": 8, "O_O_bonds": 0}, "structure_from_the_learned_potentials": {"cell_angstrom": [10.5, 10.5, 29.0], "elements": "Si Si Si O O O O O Si O O O O O O O O O Si O Si O O O Si O O O O O Si O Si O O Si Si O Si Si Si O O O Si O O O Si O O Si O Si Si O O O O O O O O Si O O O Si Si O Si Si Hf O O Hf Hf O Hf O O O O O O Hf O Hf O Hf Hf O O Hf Hf O O O O Hf O O Hf O O O O Hf Hf Hf O Hf O O O O O Hf O O O O O Hf O Hf Hf O Hf O O O Hf O Hf O O O O O Hf O O O Ba Ba O O O Ba Ba O O Ba O Ba O Ag Ag", "tags": "101000110010010110110100101010110101100011110110011011010001100101011000122122212221121222221212122211121121112211112121112121221111222221211121111111111111111", "positions_angstrom": [[4.889, 8.229, 11.172], [5.356, 6.507, 5.666], [5.528, 1.634, 8.99], [4.18, 5.397, 5.505], [1.628, 4.806, 5.433], [1.114, 8.47, 7.6], [4.798, 2.581, 10.104], [5.215, 4.426, 11.908], [8.049, 5.33, 5.878], [6.78, 2.412, 8.33], [10.132, 1.153, 12.288], [6.089, 2.103, 5.814], [2.906, 4.525, 7.729], [9.794, 0.99, 16.744], [0.042, 10.028, 5.801], [8.744, 3.225, 11.42], [2.005, 2.148, 12.872], [6.75, 5.894, 5.072], [3.499, 5.48, 8.846], [5.439, 9.623, 11.818], [1.043, 8.726, 6.008], [5.366, 8.088, 9.622], [2.514, 9.02, 5.448], [9.442, 9.755, 8.134], [0.273, 1.876, 9.274], [4.476, 9.098, 7.352], [3.268, 8.14, 11.202], [7.927, 3.803, 6.386], [1.901, 10.134, 12.212], [8.487, 1.21, 6.583], [9.661, 4.274, 10.534], [1.422, 1.352, 10.313], [0.017, 8.71, 8.758], [10.287, 5.293, 11.555], [3.513, 2.834, 5.792], [1.248, 1.073, 11.918], [8.877, 1.604, 11.324], [0.571, 7.324, 5.347], [4.574, 1.642, 6.165], [4.758, 7.742, 8.186], [1.974, 2.192, 14.587], [9.337, 1.282, 9.808], [6.117, 0.316, 9.671], [7.456, 1.032, 11.818], [0.358, 5.767, 5.786], [0.233, 3.462, 9.584], [0.862, 8.999, 10.127], [5.62, 6.753, 7.248], [9.351, 6.058, 8.312], [3.068, 4.805, 10.321], [8.754, 5.039, 9.419], [4.083, 9.208, 5.771], [5.09, 5.089, 9.183], [5.484, 5.734, 12.926], [9.804, 0.37, 7.005], [9.688, 7.382, 9.151], [4.896, 7.964, 5.047], [0.142, 5.61, 7.407], [4.504, 1.344, 7.77], [7.91, 9.123, 10.942], [5.675, 7.026, 11.918], [0.369, 1.413, 7.71], [4.37, 0.25, 5.347], [4.652, 4.143, 10.452], [9.456, 5.36, 5.051], [1.04, 7.67, 12.51], [3.315, 7.041, 8.352], [1.742, 8.688, 11.476], [6.788, 10.214, 11.038], [8.207, 6.273, 7.198], [3.06, 4.377, 6.106], [7.349, 2.369, 6.794], [6.272, 7.803, 18.5], [9.87, 5.246, 23.897], [6.373, 8.053, 23.952], [8.001, 10.304, 19.855], [1.123, 9.204, 23.522], [9.872, 10.496, 23.898], [8.12, 3.954, 23.526], [0.92, 3.444, 18.771], [1.122, 7.734, 22.131], [1.12, 5.21, 21.939], [2.87, 5.246, 23.893], [3.342, 2.815, 15.146], [7.524, 6.197, 18.112], [2.872, 1.371, 22.423], [9.828, 9.078, 15.904], [8.123, 9.203, 23.526], [6.368, 2.804, 23.953], [6.37, 1.367, 22.428], [1.121, 3.954, 23.521], [8.119, 2.483, 22.14], [9.888, 5.939, 20.067], [2.872, 6.62, 22.423], [7.949, 5.134, 19.755], [4.63, 10.46, 21.94], [2.71, 8.68, 16.245], [2.872, 8.056, 23.948], [4.627, 5.211, 21.941], [4.622, 3.954, 23.523], [1.081, 8.78, 18.227], [8.577, 3.474, 18.701], [0.96, 10.125, 16.653], [8.122, 7.733, 22.137], [6.388, 1.191, 20.29], [8.421, 8.869, 18.544], [8.12, 5.207, 21.943], [2.755, 7.748, 18.073], [8.142, 10.054, 16.572], [2.89, 2.405, 18.787], [4.624, 7.735, 22.135], [9.869, 1.368, 22.426], [2.924, 3.948, 20.184], [9.686, 1.05, 20.147], [1.8, 0.647, 15.072], [4.646, 6.479, 18.131], [8.121, 10.458, 21.943], [6.362, 2.531, 18.352], [6.371, 5.244, 23.9], [1.532, 1.147, 17.911], [4.41, 3.702, 18.196], [6.455, 8.841, 16.792], [1.12, 10.46, 21.939], [1.307, 5.181, 19.822], [9.874, 8.056, 23.949], [4.724, 10.476, 19.855], [4.625, 9.204, 23.524], [1.119, 2.483, 22.132], [9.99, 2.028, 18.47], [4.684, 1.202, 18.191], [6.327, 9.145, 20.043], [4.199, 8.953, 18.712], [6.373, 6.618, 22.427], [4.622, 2.485, 22.134], [9.871, 6.619, 22.425], [6.372, 10.494, 23.902], [2.873, 10.497, 23.892], [6.286, 3.936, 19.848], [2.869, 2.806, 23.947], [7.709, 0.906, 18.152], [4.592, 5.134, 19.745], [3.085, 1.158, 20.297], [9.872, 2.806, 23.95], [7.266, 0.492, 15.143], [4.72, 0.195, 15.624], [1.972, 5.006, 12.774], [6.826, 5.47, 13.749], [6.651, 3.065, 16.53], [4.135, 5.947, 13.762], [9.771, 6.992, 17.317], [8.316, 2.697, 14.627], [0.712, 3.229, 14.84], [1.677, 5.948, 17.881], [5.045, 4.918, 15.963], [2.835, 6.548, 20.183], [8.683, 7.224, 12.222], [6.298, 6.434, 20.316], [1.395, 4.485, 16.383], [1.972, 8.109, 14.385]]}, "structure_after_r2SCAN": {"cell_angstrom": [10.5, 10.5, 29.0], "elements": "Si Si Si O O O O O Si O O O O O O O O O Si O Si O O O Si O O O O O Si O Si O O Si Si O Si Si Si O O O Si O O O Si O O Si O Si Si O O O O O O O O Si O O O Si Si O Si Si Hf O O Hf Hf O Hf O O O O O O Hf O Hf O Hf Hf O O Hf Hf O O O O Hf O O Hf O O O O Hf Hf Hf O Hf O O O O O Hf O O O O O Hf O Hf Hf O Hf O O O Hf O Hf O O O O O Hf O O O Ba Ba O O O Ba Ba O O Ba O Ba O Ag Ag", "tags": "101000110010010110110100101010110101100011110110011011010001100101011000122122212221121222221212122211121121112211112121112121221111222221211121111111111111111", "positions_angstrom": [[4.88, 8.243, 11.171], [5.356, 6.507, 5.666], [5.516, 1.65, 8.988], [4.18, 5.397, 5.505], [1.628, 4.806, 5.433], [1.114, 8.47, 7.6], [4.789, 2.596, 10.099], [5.309, 4.444, 11.87], [8.049, 5.33, 5.878], [6.78, 2.412, 8.33], [10.067, 1.06, 12.251], [6.089, 2.103, 5.814], [2.906, 4.525, 7.729], [9.368, 1.386, 16.728], [0.042, 10.028, 5.801], [8.775, 3.236, 11.43], [1.806, 2.294, 12.86], [6.75, 5.894, 5.072], [3.507, 5.479, 8.846], [5.437, 9.634, 11.801], [1.043, 8.726, 6.008], [5.345, 8.095, 9.62], [2.514, 9.02, 5.448], [9.442, 9.755, 8.134], [0.246, 1.899, 9.268], [4.476, 9.098, 7.352], [3.253, 8.159, 11.236], [7.927, 3.803, 6.386], [1.927, 10.217, 12.206], [8.487, 1.21, 6.583], [9.654, 4.292, 10.52], [1.383, 1.384, 10.318], [0.017, 8.71, 8.758], [10.264, 5.353, 11.504], [3.513, 2.834, 5.792], [1.185, 1.126, 11.926], [8.845, 1.609, 11.312], [0.571, 7.324, 5.347], [4.574, 1.642, 6.165], [4.758, 7.742, 8.186], [1.691, 2.469, 14.569], [9.299, 1.325, 9.782], [6.066, 0.312, 9.648], [7.397, 1.079, 11.77], [0.358, 5.767, 5.786], [0.217, 3.49, 9.553], [0.874, 9.026, 10.114], [5.62, 6.753, 7.248], [9.351, 6.058, 8.312], [3.095, 4.832, 10.335], [8.731, 5.034, 9.398], [4.083, 9.208, 5.771], [5.098, 5.083, 9.154], [5.514, 5.759, 12.887], [9.804, 0.37, 7.005], [9.695, 7.38, 9.151], [4.896, 7.964, 5.047], [0.142, 5.61, 7.407], [4.504, 1.344, 7.77], [7.915, 9.19, 10.872], [5.712, 7.05, 11.88], [0.369, 1.413, 7.71], [4.37, 0.25, 5.347], [4.672, 4.161, 10.446], [9.456, 5.36, 5.051], [0.961, 7.785, 12.504], [3.315, 7.041, 8.352], [1.739, 8.762, 11.483], [6.762, 10.243, 11.01], [8.207, 6.273, 7.198], [3.06, 4.377, 6.106], [7.349, 2.369, 6.794], [5.833, 8.219, 18.51], [9.415, 5.685, 23.88], [5.918, 8.492, 23.936], [7.565, 10.725, 19.849], [0.669, 9.643, 23.505], [9.417, 10.935, 23.881], [7.666, 4.392, 23.509], [0.47, 3.852, 18.768], [0.667, 8.173, 22.114], [0.665, 5.649, 21.922], [2.416, 5.685, 23.876], [3.068, 3.084, 15.102], [7.08, 6.593, 18.096], [2.417, 1.81, 22.406], [9.424, 9.462, 15.927], [7.669, 9.642, 23.509], [5.914, 3.242, 23.936], [5.916, 1.806, 22.411], [0.666, 4.393, 23.504], [7.664, 2.922, 22.123], [9.44, 6.358, 20.04], [2.418, 7.059, 22.406], [7.51, 5.547, 19.748], [4.175, 10.898, 21.923], [2.256, 9.028, 16.275], [2.418, 8.495, 23.931], [4.172, 5.65, 21.924], [4.167, 4.393, 23.506], [0.662, 9.194, 18.268], [8.14, 3.879, 18.722], [0.543, 10.506, 16.684], [7.668, 8.172, 22.12], [5.943, 1.619, 20.267], [8.0, 9.279, 18.558], [7.666, 5.646, 21.926], [2.319, 8.126, 18.131], [7.73, 10.439, 16.57], [2.448, 2.826, 18.774], [4.17, 8.174, 22.118], [9.415, 1.807, 22.409], [2.482, 4.372, 20.165], [9.241, 1.484, 20.132], [1.449, 0.951, 15.091], [4.212, 6.887, 18.129], [7.666, 10.897, 21.926], [5.928, 2.936, 18.368], [5.916, 5.683, 23.883], [1.1, 1.567, 17.893], [3.988, 4.112, 18.189], [6.049, 9.208, 16.777], [0.665, 10.898, 21.922], [0.853, 5.579, 19.814], [9.42, 8.495, 23.932], [4.28, 10.899, 19.846], [4.171, 9.643, 23.507], [0.665, 2.922, 22.115], [9.55, 2.44, 18.453], [4.253, 1.609, 18.178], [5.889, 9.58, 20.028], [3.768, 9.364, 18.701], [5.918, 7.057, 22.41], [4.168, 2.924, 22.117], [9.416, 7.058, 22.408], [5.917, 10.933, 23.885], [2.418, 10.936, 23.875], [5.845, 4.359, 19.848], [2.415, 3.245, 23.93], [7.268, 1.3, 18.131], [4.155, 5.544, 19.74], [2.642, 1.589, 20.276], [9.417, 3.245, 23.934], [6.873, 0.846, 15.119], [4.318, 0.541, 15.673], [1.922, 5.163, 12.784], [6.844, 5.523, 13.738], [6.274, 3.458, 16.55], [4.142, 5.998, 13.657], [9.348, 7.396, 17.357], [7.957, 3.048, 14.623], [0.47, 3.559, 14.742], [1.222, 6.329, 17.861], [4.748, 5.334, 16.019], [2.371, 6.978, 20.148], [8.67, 7.293, 12.163], [5.855, 6.863, 20.296], [0.978, 4.849, 16.337], [1.604, 8.355, 14.44]]}, "run_times": ["melt and quench of 2 cells with the learned potential PET-MAD, 64 runs (159 atoms): 2,078 to 5,082 s each on 4 vCPUs (AMD EPYC, Intel Xeon).", "r²SCAN relaxation, 126 runs (159 atoms): 127 to 819 s each on 16 vCPUs (AMD EPYC, Intel Xeon).", "HSE06 single point, 4 runs (159 atoms): 568 to 1,014 s each on 16 vCPUs (AMD EPYC, Intel Xeon)."]}